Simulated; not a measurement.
{"formula": "TiSn2", "space_group": "Fddd", "property": "plasma frequency and Fermi velocity", "method": {"name": "r²SCAN", "program": "The DFT code and BoltzTraP2 26.3.1", "known_error": "In our tests on 28 metals, its plasma frequencies missed the measured ones by 13% in the median and were mostly too high, most of all in the magnets Fe and FeSn, at 1.7 and 2.6 times the measured."}, "notes": ["BoltzTraP2 interpolated the bands from 372 irreducible k-points. The sums over the Fermi surface are at 300 K, without spin–orbit coupling. The plasma frequency is Drude's, unscreened. All electrons are taken to have one mean free path λ, which isn't calculated. Correlations that make electrons heavier are left out.", "The remaining notes are on the crystal's structure and ground state.", "r²SCAN puts grey tin, the reference for Sn, about 0.1 eV per atom too far below white tin, the metal (against the real difference in Mehl et al., arXiv:2010.07168). So a metal's formation energy can be about 0.1 eV too high for each Sn atom, as our fit to measured intermetallics also finds, with a wide scatter. That changes its energy above the hull only where elemental Sn is a competing phase."], "caution": "The crystal's structure or ground state is in some doubt; see the notes after the results.", "values": {"plasma_frequency_eV": 3.25, "rms_fermi_velocity_1e5_m_per_s": 3.65, "resistivity_times_mean_free_path_1e-16_ohm_m2": 18.9, "lowest_plasma_frequency_eV": 2.5, "highest_plasma_frequency_eV": 3.7, "resistivity_times_mean_free_path_along_best_axis_1e-16_ohm_m2": 14.1, "resistivity_times_mean_free_path_along_worst_axis_1e-16_ohm_m2": 34.6}, "structure": {"origin_choice": 2, "cell": {"a": 5.68, "b": 9.809, "c": 19.318}, "sites": [["Ti", "16g", 0.125, 0.125, 0.2531], ["Sn", "16f", 0.125, 0.2924, 0.125], ["Sn", "16g", 0.125, 0.125, 0.5313]], "relaxed_in": "r²SCAN", "starting_structure": "a calculated one from the Alexandria database"}, "ground_state": {"method": "r²SCAN", "program": "dft", "energy_above_hull_meV_per_atom": 42, "magnetic_order": "none"}, "notes_on_the_results": {"notes": ["The plasma frequency is 3.70 eV along b, 3.45 along a and 2.50 along c, with a root mean square of 3.25. On their own k-mesh, these sums have 0.68 states per eV and atom at the Fermi level.", "The resistivity times λ is 14.1 × 10⁻¹⁶ Ω m² along b, 16.9 along a and 34.6 along c, with a harmonic mean of 18.9.", "The remaining notes are on the crystal's structure and ground state.", "Only estimates put some other structures of this formula higher, so one may still be lower. They rest partly on a stored DFT result in the DFT code's r²SCAN+rVV10, shifted by a fit to the scale of the DFT code's r²SCAN, and partly on structures that a learned potential relaxed, and DFT didn't."]}, "run_times": {"this_property": ["r²SCAN single point with band energies, 5 runs (12 atoms, 189 k-points): from 9 s (bands at 60 k-points) to 30 s (bands at 372 k-points) on 16 vCPUs (AMD EPYC), summing to 1.7 min.", "BoltzTraP2, band interpolation and Boltzmann transport, 3 runs (12 atoms, 9 bands): from 4 s (60 irreducible k-points) to 4 s (372 irreducible k-points) on 4 vCPUs (AMD EPYC), summing to 12 s.", "Together these used 28 vCPU-minutes."]}}